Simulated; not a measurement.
{"formula": "Bi2WO4(TeO3)2", "space_group": "C2/c", "property": "point defect", "of": {"defect": "W on Te's site"}, "method": {"name": "r²SCAN+rVV10 supercell at one k-point, searched from several starting structures in PBEsol, corrected for its size, and set against HSE06's band edges", "program": "VASP 6.6.1, with our DFT code for the band edges and the permittivity, and pydefect 0.10.1 for the correction"}, "notes": ["Charges from +2 to −4 were calculated, in a supercell of 90 atoms whose images lie 10.4 Å apart. There, at one mean-value k-point, away from Γ, VASP relaxed 30 defect structures with PBEsol, and then, with r²SCAN+rVV10, the best at each charge that the defect held. A relaxation stops, often at its first step in the second functional, once it is predicted to gain under 4 meV more in the first or 8 meV in the second, and that gain is counted. One that runs out of steps may have up to 50 meV left. The size correction (after Kumagai and Oba) uses a static permittivity of 17 to 32 by axis.", "Only the nearest neighbours are listed, so longer bonds may be left out.", "The remaining notes are on the crystal's structure and ground state.", "Without spin–orbit coupling, a wide gap in r²SCAN+rVV10 of an oxide of Bi is typically within about 10% of the measured edge of absorption.", "With spin–orbit coupling a gap in r²SCAN+rVV10 is usually too narrow, so it needn't be nearer the real one than the gap without."], "caution": "Some of these results are doubtful; see the notes after them.", "structure": {"cell": {"a": 12.478, "b": 5.584, "c": 12.224, "beta": 91.19}, "sites": [["Bi", "8f", 0.0921, 0.2443, 0.0463], ["W", "4e", 0, 0.8142, 0.25], ["Te", "8f", 0.1928, 0.2682, 0.3581], ["O", "8f", 0.0021, 0.0961, 0.8998], ["O", "8f", 0.0761, 0.3942, 0.4383], ["O", "8f", 0.1101, 0.3849, 0.7409], ["O", "8f", 0.1156, 0.1096, 0.2453], ["O", "8f", 0.2186, -0.0024, 0.4499]], "relaxed_in": "r²SCAN+rVV10", "starting_structure": "a calculated one from the Materials Project"}, "values": {"stable_charges": null, "transition_levels": null}, "ground_state": {"method": "r²SCAN+rVV10", "program": "our DFT code", "energy_above_hull_meV_per_atom": 0, "magnetic_order": "none"}, "notes_on_the_results": {"notes": ["The band edges are HSE06's, by our DFT code, 3.9 eV apart. Aligned by the mean electrostatic potential, HSE06's valence-band top lies 0.50 eV below r²SCAN+rVV10's, and its conduction-band bottom 0.35 eV above r²SCAN+rVV10's, whose gap is 3.06 eV with the supercell's settings. These values leave out spin–orbit coupling, which narrows the ground state's gap by 0.27 eV. Unless it is said below, a deep level stays put while those edges move, so its depth changes by that edge's shift.", "The defect's levels aren't settled, since at a charge of −4 the whole cell rearranged. Started from the same rearrangement, the perfect supercell gains nothing that matters in PBEsol, so the rearrangement is the defect's own, and reaches too far for this cell.", "The study goes on without counting those runs of the defect, so none of the numbers below is settled. As the Fermi level rises through the gap, the defect's charge goes from +2 to 0, then −3. (+2/0) lies 2.20 eV above the valence-band top and 1.71 eV below the conduction-band bottom. It takes more than one electron at once (negative U), and there the charge +1 lies 0.20 eV higher. (0/−3) lies 3.48 eV above the valence-band top and 0.42 eV below the conduction-band bottom. It takes more than one electron at once (negative U), and there the charge −1 lies 0.31 eV higher and −2 lies 0.54 eV higher.", "At a charge of +2, it has 4 O at 1.76 to 1.83 Å, where Te had 3 O at 1.90 Å, and lies 0.5 Å off the site, and one O atom has moved 1.9 Å towards the defect's site. At a charge of 0, it has 4 O at 1.74 to 1.83 Å, where Te had 3 O at 1.90 Å, and lies 0.4 Å off the site, and one O atom has moved 2.3 Å towards the defect's site. At a charge of −3, with one unpaired electron and 52% of the atoms' spin on one W, it has 4 O at 1.79 to 1.88 Å, where Te had 3 O at 1.90 Å, and lies 0.4 Å off the site, and one O atom has moved 2.4 Å towards the defect's site.", "Formation energy, not settled: 1.84 eV with the Fermi level in mid-gap (−2.07 eV at the valence-band top and 1.07 eV at the conduction-band bottom), under the conditions of growth that favour the defect most, with chemical potentials, counted from the elements at 0 K, of −4.27 eV for W and 0.00 eV for Te, in equilibrium with elemental Te, solid Bi₂WO₆ from the Materials Project and solid Bi₂W₃O₁₀(TeO₃)₂ from the Materials Project. Under the conditions that favour it least, it costs 0.72 eV more. Where the energy is below zero, the defect would form until it had moved the Fermi level.", "At a charge of 0 the defect can capture a hole from the valence-band top, which frees 2.00 eV. Its luminescence isn't settled, since its levels aren't, so these numbers are only for information. The atoms then move, by 5.5 amu^½ Å in mass-weighted distance, and give 0.68 eV to phonons, so the emission peaks at 1.32 eV. Of that relaxation, 0.19 eV is the correction for the cell's size, mostly for the ions' polarisation beyond it. The motion and its forces are only those within the cell. By the forces that set off that motion, the phonons' mean energy is 53 meV, and so the Huang–Rhys factor is 13. That makes the band 0.45 eV wide at half its height in the cold, and 0.51 eV at 300 K. The two states' parabolas cross 0.64 eV up, which is the classical barrier to capture without light. Any error in HSE06's gap passes into these energies. This capture is at the level (+1/0), 2.00 eV above the valence-band top and 1.90 eV below the conduction-band bottom. That isn't among the levels above, since the state at a charge of +1 misses being stable by 0.20 eV where it comes nearest. In that state, with one unpaired electron and 59% of the atoms' spin on one Te, it has 4 O at 1.75 to 1.82 Å, where Te had 3 O at 1.90 Å, and lies 0.5 Å off the site, and one O atom has moved 2.0 Å towards the defect's site.", "At a charge of −4 at least one starting structure didn't settle, or rearranged the whole cell, and is left out. Where W has a partly filled d or f shell, its levels are less sure, since r²SCAN misplaces such a shell.", "These further numbers aren't settled. Another state at a charge of −4 isn't counted, since the whole cell rearranged. If it is counted, then by r²SCAN+rVV10's own states, at +2, +1, 0, −1, −2, −3 and −4, (0/−4) lies 0.44 eV below the conduction-band bottom.", "The remaining notes are on the crystal's structure and ground state.", "The ground state's band edges weren't searched for again with spin–orbit coupling, so its gap with that may be too wide."], "on_the_method": {"known_error": "This sort of defect wasn't checked systematically, but donors' levels deeper than 0.1 eV were 0.4 eV from measured ones on average, and anion vacancies' 0.6 eV; formation energies were 0.5 eV off for Schottky and Frenkel pairs, nearly all in halides, and a like calculation of neutral oxygen vacancies was 0.8 eV off."}}, "run_times": {"this_property": ["Our DFT code, r²SCAN single point (30 atoms, 24 k-points): 17 s on 4 vCPUs (AMD EPYC).", "Our DFT code, r²SCAN single point (30 atoms, 108 k-points): 17 s on 16 vCPUs (AMD EPYC).", "Our DFT code, r²SCAN single point with band energies, 2 runs (30 atoms, 24 k-points): 10 s (bands at 44 k-points) and 10 s (bands at 12 k-points) on 16 vCPUs (AMD EPYC).", "Our DFT code, HSE06 single point with band energies (30 atoms, 24 k-points, bands at 1 k-point): 2.9 min on 16 vCPUs (AMD EPYC).", "Our DFT code, r²SCAN single point with band energies (30 atoms, 60 k-points, bands at 4 k-points): 19 s on 16 vCPUs (Intel Xeon).", "Our DFT code, r²SCAN DFPT Γ-point phonons, permittivity and Born charges with their ground state (30 atoms, 24 k-points, further k-points of its own for the field's response): 1.8 min on 16 vCPUs (Intel Xeon).", "pydefect, finite-size charge corrections, 33 runs: 2 to 3 s each on 4 vCPUs, summing to 69 s.", "Its runs, timed or not, include those on the perfect crystal, and any on an element, but not those behind its hull of competing phases."]}}